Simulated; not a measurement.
{"formula": "Cs3Ce2AcTe6", "space_group": "C2/m", "property": "Bader charges", "method": {"name": "r²SCAN+rVV10, with Bader's analysis of the density", "program": "our DFT code", "known_error": "In our tests on over 100 crystals, our DFT code's and VASP's mean charges of an element differed by 0.01 e in the median, and by about 0.3 e at most, in perchlorates, where our DFT code's match a calculation with all the electrons."}, "notes": ["A Bader charge is not an oxidation state: in a salt it's usually smaller, and in an alloy it also counts how the atoms share the space.", "Our own script averages the atoms' charges, and gives any maximum of the density on a bond between two like atoms of a non-metal or metalloid to those atoms.", "The values leave out spin–orbit coupling.", "The remaining notes are on the crystal's structure and ground state.", "r²SCAN leaves the 4f electron of trivalent Ce at the Fermi level, which can make an insulator a metal. A partly filled 4f shell has several states in r²SCAN, and a calculation can end in one that is up to 0.1 eV per atom above the lowest.", "r²SCAN+rVV10 can choose the wrong magnetic order, or give one to a crystal that really has none."], "caution": "The crystal's structure or ground state is in some doubt; see the notes after the results.", "structure": {"cell": {"a": 8.226, "b": 14.247, "c": 9.275, "beta": 107.21}, "sites": [["Cs", "2a", 0, 0, 0], ["Cs", "4g", 0, 0.3361, 0], ["Ce", "4h", 0, 0.167, 0.5], ["Ac", "2d", 0, 0.5, 0.5], ["Te", "4i", 0.2231, 0, 0.6985], ["Te", "8j", 0.2382, 0.3285, 0.6998]], "relaxed_in": "r²SCAN+rVV10", "starting_structure": "a calculated one from the Alexandria database"}, "values": {"mean_charges_e": {"Cs": 0.76, "Ce": 1.73, "Ac": 1.92, "Te": -1.28}, "mean_basin_volumes_Å3": {"Cs": 41.3, "Ce": 23.4, "Ac": 27.8, "Te": 53.2}}, "ground_state": {"method": "r²SCAN+rVV10", "program": "our DFT code", "energy_above_hull_meV_per_atom": 2, "magnetic_order": "antiferromagnetic"}, "notes_on_the_results": {"notes": ["The remaining notes are on the crystal's structure and ground state.", "Beside the open 4f shell of trivalent Ce, the gap in r²SCAN+rVV10 usually opens at the 4f levels, and one of this size was typically a third of HSE06's in our tests."]}, "run_times": {"this_property": ["Our DFT code, r²SCAN+rVV10 single point with Bader charges (12 atoms, 84 k-points, spin-polarised): 2.4 min on 16 vCPUs (Intel Xeon)."]}}